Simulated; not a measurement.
{"formula": "PbMo3O6(PO4)2", "space_group": "P2_1/m", "property": "magnetic ground state among collinear orders", "method": {"name": "r²SCAN+U (U = 2.7 eV on Mo)", "program": "dft", "known_error": "On oxides and halides with a U in our tests, it told rightly whether a magnet has a net moment or is an antiferromagnet in 158 of 184, missed measured ordered moments by 0.3 μB on average, and gave an order to 10 of 11 that really have none. Its competing phases and elements may have used any of our builds. Put on one zero, their energies agreed within 0.13 meV per atom in nine of ten, but about one magnetic run in fifty ended in another state."}, "notes": ["The moments are spins alone, and a site's is that within a sphere whose radius is about 0.4 of its atom's shortest bond. That holds only a third to three quarters of a 4d or 5d ion's spin.", "A label such as Mo2 counts that element's sites, in the structure's order.", "The values with spin–orbit coupling rest on a further run, with no atom moved and the spins started along c. All the others leave it out.", "The gap in r²SCAN+U may be too narrow, but a U on Mo or W can also open a gap in a crystal that is really a metal.", "A U can give moments to a compound with one d electron that really has none, as it does the metal SrVO₃, and VO₂, whose ions really pair."], "caution": "Some of these results are doubtful; see the notes after them.", "values": {"magnetic_order": "ferrimagnetic", "kind_of_order_is_decided_in_this_method": true, "net_moment_μB_per_formula_unit": 0.0, "site_moments_μB": {"Mo2": 0.4, "Mo3": -0.41, "O7": -0.07, "O8": 0.07}, "with_spin_orbit": {"sizes_of_spin_moments_μB": {"Mo": {"from": 0.0, "to": 0.4}}}, "without_it_on_the_same_k_points": {"sizes_of_spin_moments_μB": {"Mo": {"from": 0.0, "to": 0.4}}}, "list_of_orders": [{"order": "spins opposed in all of the Mo2–Mo3 pairs at 3.39 Å, half of the Mo2–Mo2 pairs at 5.15 Å, half of the Mo3–Mo3 pairs at 5.33 Å and 2/3 of the Mo2–Mo3 pairs at 7.30 Å", "energy_meV_per_magnetic_atom": -51}, {"order": "spins opposed in all of the Mo2–Mo3 pairs at 3.39 Å, half of the Mo2–Mo2 pairs at 5.15 Å, half of the Mo3–Mo3 pairs at 5.33 Å and 1/3 of the Mo2–Mo3 pairs at 7.30 Å", "energy_meV_per_magnetic_atom": -51}, {"order": "spins opposed in all of the Mo2–Mo3 pairs at 3.39 Å, none of the Mo2–Mo2 pairs at 5.15 Å, all of the Mo3–Mo3 pairs at 5.33 Å and 1/3 of the Mo2–Mo3 pairs at 7.30 Å", "energy_meV_per_magnetic_atom": -51}, {"order": "the ground state's order (spins opposed in all of the Mo2–Mo3 pairs at 3.39 Å, none of the Mo2–Mo2 pairs at 5.15 Å, none of the Mo3–Mo3 pairs at 5.33 Å and all of the Mo2–Mo3 pairs at 7.30 Å)", "energy_meV_per_magnetic_atom": -51}, {"order": "parallel spins", "energy_meV_per_magnetic_atom": 0}]}, "structure": {"cell": {"a": 8.408, "b": 6.447, "c": 10.673, "beta": 112.71}, "sites": [["Pb", "2e", -0.0002, 0.25, 0.2376], ["Mo", "2e", 0.3367, 0.25, 0.8765], ["Mo", "2e", 0.7452, 0.25, 0.512], ["Mo", "2e", 0.7596, 0.25, 0.8324], ["P", "2e", 0.3453, 0.25, 0.5629], ["P", "2e", 0.3781, 0.25, 0.1993], ["O", "2e", 0.2746, 0.25, 0.6749], ["O", "2e", 0.4384, 0.25, 0.0808], ["O", "2e", 0.533, 0.25, 0.3329], ["O", "2e", 0.5426, 0.25, 0.6193], ["O", "2e", 0.5583, 0.25, 0.8856], ["O", "2e", 0.8693, 0.25, 0.7033], ["O", "2e", 0.8943, 0.25, 0.4427], ["O", "2e", 0.9266, 0.25, 0.9853], ["O", "4f", 0.219, 0.0255, 0.8644], ["O", "4f", 0.2595, 0.0635, 0.1904], ["O", "4f", 0.2717, 0.062, 0.4695]], "relaxed_in": "r²SCAN+U (U = 2.7 eV on Mo)", "starting_structure": "a calculated one from the Materials Project"}, "ground_state": {"method": "r²SCAN+U", "program": "dft", "energy_above_hull_meV_per_atom": 5}, "notes_on_the_results": {"notes": ["By their coarse meshes of k-points, the list's energies can be several meV off.", "Its opposed Mo moments are equal, as in an antiferromagnet, and it counts as ferrimagnetic only because no symmetry relates their sites. Spins are opposed in all of the Mo2–Mo3 pairs at 3.37 Å.", "No state is clearly lower than this one, of those found from 24 collinear starts. The list's distances and energies, per magnetic atom, are from rougher runs with fewer k-points, on the structure relaxed from parallel spins. With the two compared states relaxed and with the full k-points, this state lies 54 meV per magnetic atom below parallel spins. The list leaves out further states, from −51 up. The atoms that count as magnetic here are 2/3 of the Mo.", "The electrons with a U may settle in several states, and this is the lowest that a search found in this cell.", "A U works against bonds between atoms of Mo or W, and favours moments in their place. In our tests the U stretched the Mo–Mo pairs of four halides 0.6 to 0.7 Å beyond their measured lengths, which r²SCAN alone missed by 0.2 to 0.3. It stretched two other crystals' by 0.2, and left several as they were. In this crystal, atoms of Mo or W have moments, and their polyhedra share edges or faces. Not all such neighbours really bond. But if these do, their moments, their couplings and the gap may be false, and a form with shorter bonds may be more stable. An oxide may also seem much more stable than it is: of 36 with such moments, the U lowered the energy above the hull in 28, and by over 100 meV per atom in 11."]}}